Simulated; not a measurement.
{"formula": "Ca2MgGe2O7", "space_group": "P-42_1m", "property": "elastic stiffness", "method": {"name": "r²SCAN, from the stresses under strains of about 1% with the atoms relaxed, at 0 K", "program": "dft", "known_error": "In our tests of r²SCAN on semiconductors and insulators without moments, the bulk modulus was typically 6% from the measured one (167 crystals), and the shear modulus 4%, mostly too high (57)."}, "notes": ["The constants are the independent ones, in Voigt's notation, with x along a and y in the plane of a and b.", "The first three moduli are a polycrystal's, as Hill's means of Reuss's and Voigt's bounds, and they give the sound speeds and the Debye temperature. The hydrostatic bulk modulus is a single crystal's, in the limit of zero pressure. The minimum conductivity is Cahill's estimate of what vibrations alone would carry in the same solid fully disordered, at high temperature, and isn't the crystal's.", "An elastically stable crystal can still have unstable vibrations.", "The remaining notes are on the crystal's structure and ground state.", "The gap in r²SCAN is typically 20 to 30% too narrow, by our tests."], "caution": "Some of these results are doubtful; see the notes after them.", "values": {"bulk_modulus_GPa": 85.4, "shear_modulus_GPa": 19.4, "young_modulus_GPa": 54.1, "poisson_ratio": 0.39, "elastically_stable": true, "elastic_constants_GPa": {"C11": 113, "C12": 96.8, "C13": 48.2, "C33": 157, "C44": 8.1, "C66": 53.2}, "density_g_per_cm3": 3.67, "hydrostatic_bulk_modulus_GPa": 85.4, "bulk_modulus_bounds_GPa": [85.4, 85.4], "shear_modulus_bounds_GPa": [12.3, 26.5], "universal_anisotropy_index": 5.8, "bulk_over_shear_modulus": 4.4, "young_moduli_along_x_y_z_GPa": [29.7, 29.7, 135], "linear_compressibilities_along_x_y_z_per_TPa": [3.84, 3.84, 4.02], "longitudinal_sound_speed_km_per_s": 5.51, "transverse_sound_speed_km_per_s": 2.3, "mean_sound_speed_km_per_s": 2.6, "debye_temperature_K": 324, "minimum_lattice_thermal_conductivity_W_per_m_K": 0.98}, "structure": {"cell": {"a": 7.982, "c": 5.143}, "sites": [["Ca", "4e", 0.1664, 0.6664, 0.4896], ["Mg", "2a", 0, 0, 0], ["Ge", "4e", 0.3554, 0.8554, 0.0595], ["O", "2c", 0, 0.5, 0.7952], ["O", "4e", 0.3605, 0.8605, 0.7246], ["O", "8f", 0.0864, 0.1726, 0.7775]], "relaxed_in": "r²SCAN", "starting_structure": "a calculated one from the Open Quantum Materials Database"}, "ground_state": {"method": "r²SCAN", "program": "dft", "energy_above_hull_meV_per_atom": 54, "magnetic_order": "none"}, "notes_on_the_results": {"notes": ["The crystal is so anisotropic that its polycrystal's shear modulus, and what follows from that, is only a rough guide."]}, "run_times": {"this_property": ["r²SCAN relaxation in a fixed cell for the elastic constants, 5 runs (24 atoms, 54 k-points): from 11 s (2 steps) to 50 s (7 steps) on 16 vCPUs (AMD EPYC), summing to 2.3 min."]}}